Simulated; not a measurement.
{"formula": "Mn2OF3", "space_group": "Cmcm", "property": "refractive index and optical absorption", "method": {"name": "r²SCAN+U by independent particles, moved to HSE06's gap, without excitons, local fields, phonons or spin–orbit coupling", "program": "dft", "known_error": "We have no test on magnets, and in our tests on 54 other crystals with direct gaps over 1.2 eV, it missed the refractive index measured below the gap by 3% on average."}, "notes": ["HSE06 can hold up moments and open a false gap in a compound that is really a metal, as many with one d electron or a mixed valence are.", "The onsets share the error of HSE06's gap. In our tests on 44 magnetic insulators of 3d metals, HSE06 missed the measured gap, mostly an edge of absorption, by 0.7 eV on average, and was usually too wide.", "Coordinates of k are in the reciprocal axes of the conventional cell.", "The remaining notes are on the crystal's structure and ground state.", "In our tests on five chlorides and bromides, the gap in r²SCAN with a U was up to 1.5 eV too narrow. We have tested no fluoride, whose gap may be several eV too narrow.", "r²SCAN+U can choose the wrong magnetic order, or give one to a crystal that really has none."], "caution": "Some of these results are doubtful; see the notes after them.", "values": {"refractive_index_at_long_wavelengths": 2.2, "electronic_permittivity": 4.84, "refractive_index_at_589_nm": 4.31, "refractive_index_at_589_nm_by_polarisation": {"along a": 3.45, "along b": 4.26, "along c": 5.11}, "birefringence_at_long_wavelengths": 0.496, "birefringence_at_589_nm": 1.666, "abbe_number": null, "onset_of_direct_absorption_at_1_per_μm_eV": 1.69, "onset_above_band_gap_eV": 0.18, "onset_of_direct_absorption_at_10_per_μm_eV": 2.0, "direct_absorption_at_589_nm_per_μm": 34, "efficiency_of_an_ideal_solar_cell_0.5_μm_thick_by_direct_absorption_percent": 25.2}, "structure": {"cell": {"a": 6.884, "b": 6.665, "c": 6.243}, "sites": [["Mn", "4a", 0, 0, 0], ["Mn", "4c", 0, 0.4626, 0.25], ["O", "4c", 0, 0.164, 0.25], ["F", "4c", 0, 0.7792, 0.25], ["F", "8e", 0.2937, 0, 0]], "relaxed_in": "r²SCAN+U (U = 1.7 eV on Mn)", "starting_structure": "a calculated one from the Alexandria database"}, "ground_state": {"method": "r²SCAN+U", "program": "dft", "energy_above_hull_meV_per_atom": 33, "magnetic_order": "ferromagnetic"}, "notes_on_the_results": {"notes": ["Every transition is moved up by 0.99 eV, which makes the least direct gap 1.69 eV, as in HSE06. The band gap in HSE06 is 1.51 eV, and without phonons nothing is absorbed between the two.", "The transition across r²SCAN+U's least direct gap, at the zone-boundary point k = (1, 0, 0), is weak: its Kane energy 2|p|²/m is 0.99 eV, as a mean over polarisations (0.00 along a, 3.0 along b and 0.00 along c). No transition at that point up to 3.0 eV higher has a mean Kane energy of 1 eV.", "Some polarisation reaches 1 per μm at 1.69 eV, and at 1.99 eV all of them do, a spread of 0.30 eV. By axis, it is first reached at 1.99 eV along a, 1.69 eV along b and 1.98 eV along c.", "Up to 9 eV, the mean ε₂, smoothed by 0.1 eV, has peaks of 14 at 2.2 eV, 1.4 at 3.3 eV, 1.4 at 6.9 eV and 1.9 at 8.6 eV.", "Light of 589 nm lies above the direct gap, so the index there is the real part of a complex one, which we haven't tested and which can change fast with the wavelength. The mean index doesn't rise from 656 nm to 486, where it is 3.09 and 0.71, so it has no Abbe number.", "Sunlight (AM1.5G) offers 28.7 mA/cm² above the band gap of 1.51 eV, of which a film 500 nm thick on a mirror, with no reflection at its front, absorbs 22.8 by direct transitions. With only the radiative loss of a perfect absorber with that gap, a film's efficiency would be 25.2%. That is as uncertain as the absorption near the edge.", "The shift exceeds the gap that it corrects, so the strength of the absorption near the edge is uncertain. Where that absorption is strong, the index is uncertain too, even at long wavelengths. In a magnet one shift for all transitions is crude, and those within an ion's own shell, which colour many such crystals, are missing."]}, "run_times": {"this_property": ["HSE06 single point with band energies (12 atoms, 64 k-points, bands at 2 k-points, spin-polarised): 57 s on 16 vCPUs (Intel Xeon).", "r²SCAN+U single point with independent-particle optics (12 atoms, 256 k-points, 119 bands, k·p interpolation between the k-points, spin-polarised): 3.8 min on 4 vCPUs (Intel Xeon).", "r²SCAN+U single point with independent-particle optics (12 atoms, 256 k-points, 1 k-point for the optics, 36 empty bands, spin-polarised): 2.4 min on 4 vCPUs (Intel Xeon).", "Together these used 40 vCPU-minutes."]}}